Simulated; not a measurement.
{"formula": "La2Mg4IrAg", "space_group": "Amm2", "property": "plasma frequency and Fermi velocity", "method": {"name": "r²SCAN", "program": "The DFT code and BoltzTraP2 26.3.1", "known_error": "In our tests on 28 metals, its plasma frequencies missed the measured ones by 13% in the median and were mostly too high, most of all in the magnets Fe and FeSn, at 1.7 and 2.6 times the measured."}, "notes": ["BoltzTraP2 interpolated the bands from 460 irreducible k-points. The sums over the Fermi surface are at 300 K, without spin–orbit coupling. The plasma frequency is Drude's, unscreened. All electrons are taken to have one mean free path λ, which isn't calculated. Correlations that make electrons heavier are left out."], "values": {"plasma_frequency_eV": 2.83, "rms_fermi_velocity_1e5_m_per_s": 3.83, "resistivity_times_mean_free_path_1e-16_ohm_m2": 25.7, "lowest_plasma_frequency_eV": 1.74, "highest_plasma_frequency_eV": 3.93, "resistivity_times_mean_free_path_along_best_axis_1e-16_ohm_m2": 14.1, "resistivity_times_mean_free_path_along_worst_axis_1e-16_ohm_m2": 56.9}, "structure": {"cell": {"a": 8.39, "b": 4.378, "c": 10.465}, "sites": [["La", "2a", 0, 0, 0], ["La", "2b", 0.5, 0, 0.1194], ["Mg", "4c", 0.1863, 0, 0.7156], ["Mg", "4c", 0.2937, 0, 0.4058], ["Ir", "2a", 0, 0, 0.2802], ["Ag", "2b", 0.5, 0, 0.8328]], "relaxed_in": "r²SCAN", "starting_structure": "a calculated one from the Open Quantum Materials Database"}, "ground_state": {"method": "r²SCAN", "program": "dft", "energy_above_hull_meV_per_atom": 9, "magnetic_order": "none"}, "notes_on_the_results": {"notes": ["The plasma frequency is 3.93 eV along b, 2.36 along a and 1.74 along c, with a root mean square of 2.83. On their own k-mesh, these sums have 0.50 states per eV and atom at the Fermi level.", "The resistivity times λ is 14.1 × 10⁻¹⁶ Ω m² along b, 35.9 along a and 56.9 along c, with a harmonic mean of 25.7."]}, "run_times": {"this_property": ["r²SCAN single point with band energies (8 atoms, 240 k-points, bands at 88 k-points): 29 s on 4 vCPUs (AMD EPYC).", "r²SCAN single point with band energies, 4 runs (8 atoms, 240 k-points): from 15 s (bands at 193 k-points) to 26 s (bands at 320 k-points) on 16 vCPUs (AMD EPYC), summing to 88 s.", "BoltzTraP2, band interpolation and Boltzmann transport, 3 runs (8 atoms, 6 bands): from 3 s (88 irreducible k-points) to 5 s (460 irreducible k-points) on 4 vCPUs (AMD EPYC), summing to 11 s.", "Together these used 26 vCPU-minutes."]}}